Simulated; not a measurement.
{"formula": "EuIn2As2", "space_group": "P6_3/mmc", "property": "sound speeds, the Debye temperature, and rough estimates of the thermal conductivity", "method": {"name": "Christoffel's equation for sound, starting from the crystal as relaxed in PBE+D3", "program": "dft", "run_in": "PBE+D3", "by_quantity": ["Debye temperature, longitudinal speed of sound, transverse speed of sound: PBE+D3, from the elastic constants"], "in_general": "The elastic constants, from strained cells in the ground state's own method, give the speeds and the Debye temperature. Cahill's model gives the conductivity of a glass, and Slack's formula a rough one for the crystal, with no scattering calculated and the anharmonicity guessed from Poisson's ratio. In our test on 51 measured crystals, with r²SCAN's elastic constants, Slack's was typically off by a factor of 2.6, either way. The ground state's own program gives the stresses. Our own scripts fit the elastic constants to them, and apply the published formulas."}, "caution": "Some of these results are doubtful; see the notes after them.", "values": {"longitudinal_sound_speed_of_a_polycrystal_in_km/s": 3.62, "shear_sound_speed_of_a_polycrystal_in_km/s": 2.03, "Debye_mean_of_the_sound_speeds_in_km/s": 2.26, "highest_sound_speed_in_any_direction_in_km/s": 3.69, "lowest_sound_speed_in_any_direction_in_km/s": 1.98, "acoustic_impedance_of_a_polycrystal_in_MRayl": 23.4, "Debye_temperature_from_the_elastic_constants_in_K": 224, "least_lattice_thermal_conductivity_at_300_K_by_Cahill's_model_in_W/(m_K)": 0.45, "lattice_thermal_conductivity_at_300_K_by_Slack's_formula_in_W/(m_K)": null}, "structure": {"cell": {"a": 4.223, "c": 17.667}, "sites": [["Eu", "2a", 0, 0, 0], ["In", "4f", "1/3", "2/3", 0.1711], ["As", "4f", "1/3", "2/3", 0.6033]], "relaxed_in": "PBE+D3", "starting_structure": "a measured one from the Crystallography Open Database"}, "notes_on_the_results": {"notes": ["Sound, from the elastic constants by the DFT code's PBE+D3: in a polycrystal 3.62 km/s lengthwise and 2.03 in shear, from a bulk modulus of 49.2 GPa, a shear modulus of 26.8 GPa and a density of 6.47 g/cm³. Its acoustic impedance is 23.4 MRayl.", "The three waves' speeds in km/s are 3.69, 2.13 and 2.00 along a; 3.48, 2.00 and 2.00 along c. Over all directions they range from 1.98 to 3.69.", "Debye temperature: 224 K, from a mean speed of 2.26 km/s, which is over the single crystal's directions and weights the slowest waves most.", "Cahill's model gives 0.45 W/(m K) at 300 K for the conductivity that its lattice would have as a glass, which is roughly the least that it could have.", "In PBE+D3 it is a metal, whose electrons carry and scatter heat, so Slack's estimate is left out.", "A strain moves atoms by up to 0.09 Å, so a constant may depend on the strain's size."]}, "run_times": {"this_calculation": ["PBE+D3 relaxation in a fixed cell for the elastic constants, 5 runs (10 atoms, 1,024 k-points, spin-polarised): from 39 s (3 steps) to 11 min (4 steps) on 16 vCPUs, summing to 19 min.", "PBE+D3 single point for the elastic constants (10 atoms, 1,024 k-points, spin-polarised): 71 s on 16 vCPUs (Intel Xeon).", "Together these used 5.5 vCPU-hours."]}}